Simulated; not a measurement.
{"formula": "YMg2Ni9", "space_group": "R-3m", "property": "electric field gradients and quadrupole couplings", "method": {"name": "r²SCAN", "program": "our DFT code", "known_error": "In our tests on 74 crystals, none a known magnet or with a U, 83 quadrupole couplings lay typically 10% from the measured ones, but small ones can be far off, and in four salts with nearly degenerate d orbitals Fe's Mössbauer splittings were mostly 1.6 to 3 times too large."}, "notes": ["The gradients are for atoms at rest. Vzz is the tensor's principal value of largest size. A coupling is the size of eQVzz/h, for the isotope's tabulated quadrupole moment Q (Stone, IAEA, INDC(NDS)-0833, 2021). A site's number counts its element's sites in the structure's order.", "The gradients are those of the magnetic state, whose order, uneven filling of the orbitals or slight distortion can give a site a gradient or an asymmetry that the structure's symmetry forbids. Where it makes a site's atoms differ, the largest is given. An NQR line leaves out the hyperfine field of that order, which would split it."], "caution": "Some of these results are doubtful; see the notes after them.", "structure": {"cell": {"a": 4.809, "c": 23.393}, "sites": [["Y", "3a", 0, 0, 0], ["Mg", "6c", 0, 0, 0.144], ["Ni", "3b", 0, 0, 0.5], ["Ni", "6c", 0, 0, 0.3337], ["Ni", "18h", 0.1654, 0.8346, 0.2492]], "relaxed_in": "r²SCAN", "starting_structure": "a calculated one from the Materials Cloud three-dimensional crystals database, as copied in the data set Massive Atomic Diversity"}, "values": {"sites": {"Y": {"Vzz_1e21_V_per_m2": 5.92, "asymmetry": 0.0}, "Mg": {"Vzz_1e21_V_per_m2": 0.08, "asymmetry": 0.0, "Vzz_axis": "along c", "isotope": "25Mg", "quadrupole_coupling_size_MHz": 0.379, "highest_NQR_line_MHz": 0.114}, "Ni1": {"Vzz_1e21_V_per_m2": -0.71, "asymmetry": 0.0, "isotope": "61Ni", "quadrupole_coupling_size_MHz": 2.77, "highest_NQR_line_MHz": 1.39}, "Ni2": {"Vzz_1e21_V_per_m2": 0.2, "asymmetry": 0.0, "isotope": "61Ni", "quadrupole_coupling_size_MHz": 0.766, "highest_NQR_line_MHz": 0.383}, "Ni3": {"Vzz_1e21_V_per_m2": -1.48, "asymmetry": 0.34, "isotope": "61Ni", "quadrupole_coupling_size_MHz": 5.81, "highest_NQR_line_MHz": 2.96}}}, "ground_state": {"method": "r²SCAN", "program": "our DFT code", "energy_above_hull_meV_per_atom": 0, "magnetic_order": "ferromagnetic"}, "notes_on_the_results": {"notes": ["The gradient at Ni1, Ni2 and Ni3 is less sure than the known error says. In our repeats of gradients over 0.3 × 10²¹ V/m² that passed our other checks, our DFT code's and VASP's sizes differed by over a quarter at 17 of 48 sites of Ni and 12 of 44 of Ir, against 4% of all others.", "At Y, Ni1, Ni2 and Ni3, a coarser mesh of k-points may change the gradient by up to a quarter, or by 0.04 × 10²¹ V/m² where it is small.", "The remaining notes are on the crystal's structure and ground state.", "DFT often gives a metal weak moments that the real one lacks, so this one's may not be real."]}, "run_times": {"this_property": ["Our DFT code, r²SCAN single point with electric field gradients, 2 runs (12 atoms, spin-polarised): 28 s (700 k-points) and 46 s (1,323 k-points) on 16 vCPUs (AMD EPYC)."]}}